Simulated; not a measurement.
{"material": "amorphous Zn₆₀Sn₄₀ oxide", "family": "amorphous oxide semiconductors", "design": {"base": "Sn", "second": "Zn", "second_percent": 60, "third": null, "third_percent": 0, "fourth": null, "fourth_percent": 0}, "nominal_atomic_percent": {"O": 58.33, "Sn": 16.67, "Zn": 25.0}, "method": "One cell of this glass, which learned potentials quenched from the melt and DFT then relaxed. One cell's values scatter about the glass's. Springs kept the hot anions from pairing. So fast a quench leaves more disorder than a real glass has, and the composition may really crystallise or unmix. VASP then calculated the cells in r²SCAN+rVV10 at one k-point, without spin. A cell counts as relaxed if no force is over 0.15 eV/Å. A learned potential proposes how the ions follow a strain or a field, and directions in which it slides are pinned. That can leave one cell's modulus a fifth too high. The moduli are Voigt's averages, an upper bound. Neighbours are counted within 1.32 times the cation's usual distance to its three nearest anions, and their means are over the cations. The mean bond length averages each kind of bond's median. The formation energy is from the elements' crystals and molecules, whose runs had their own cutoff and k-meshes, with no correction. The electrons' responses are plain r²SCAN's. The spectrum is of independent electrons on a finer mesh, with the empty bands raised by HSE06's shift. Tauc's line is fitted where α is 30,000 to 200,000 per cm, and no gap is given where it ends well below the cells' lowest transitions. The index is at 633 nm, from ε∞ in a finite field, with that spectrum's dispersion.", "check_against_measurements": {"summary": "Against measurements on dense films and bulk glasses of oxides and oxynitrides, this method's mean error, and its root-mean-square error in a change, were: density 1% low and 5% (45 cases); Young's modulus 18% low and 21% (29 cases); index 1% high and 3% (34 cases); dielectric constant κ 3% low and 37% (76 cases); Tauc gap 13% low and 23% (31 cases, and 1 with no value). Over amorphous materials of all sorts, they were 1% high and 2% for 50 bond lengths, and 1% high and 13% for 53 coordination numbers. No formation energy or thermal conductivity was compared.", "properties": {"density": {"bar": "met", "least_change_taken_as_resolved": "12%"}, "Young's modulus": {"bar": "missed, with an error in a change of 21% (23% among films), against a bar of 11% and 64% for predicting no change", "least_change_taken_as_resolved": "26%"}, "refractive index": {"bar": "missed, with an error in a change of 4.1% among films, against a bar of 3.5% and 19% for predicting no change", "least_change_taken_as_resolved": "7%"}, "dielectric constant κ": {"bar": "missed, with an error in a change of 37% (45% among films), against a bar of 15% and 90% for predicting no change", "least_change_taken_as_resolved": "57%"}, "mean bond length": {"bar": "missed, with an error in a change of 2.7% among films, against a bar of 2% and 22% for predicting no change", "least_change_taken_as_resolved": "4%"}, "mean coordination number": {"bar": "missed, with an error in a change of 13% (15% among films), against a bar of 10% and 69% for predicting no change", "least_change_taken_as_resolved": "17%"}}}, "atoms_in_the_cell": {"O": 60, "Sn": 17, "Zn": 26}, "density_g_per_cm3": 6.176, "youngs_modulus_gpa": 107.333, "mean_coordination": 5.093, "mean_bond_length_angstrom": 2.037, "formation_energy_ev_per_atom": -1.669, "bulk_modulus_gpa": 100.85, "shear_modulus_gpa": 40.576, "failures": [], "structure_from_the_learned_potential": {"cubic_cell_side_angstrom": 10.82, "positions_angstrom": {"O": [[1.27, 0.38, 8.663], [6.592, 7.071, 7.734], [10.484, 7.954, 4.536], [6.838, 10.596, 7.42], [8.939, 2.162, 7.351], [0.553, 3.102, 8.114], [7.292, 6.794, 0.155], [6.803, 4.071, 7.558], [2.558, 8.623, 9.051], [6.574, 3.168, 3.466], [0.789, 10.8, 1.187], [1.541, 6.206, 6.433], [1.638, 9.312, 6.186], [5.634, 7.479, 3.833], [7.207, 3.482, 0.464], [10.246, 4.073, 0.695], [9.213, 10.639, 4.038], [0.978, 5.957, 9.625], [4.96, 5.657, 1.771], [2.899, 4.072, 7.64], [9.246, 3.19, 4.375], [7.477, 5.858, 5.543], [2.66, 8.231, 3.363], [9.925, 4.949, 6.683], [3.434, 10.574, 1.341], [9.686, 1.49, 9.996], [4.219, 2.519, 2.009], [4.581, 5.616, 6.264], [6.413, 0.033, 3.615], [9.781, 6.783, 0.727], [4.768, 5.638, 9.557], [1.257, 10.628, 3.844], [6.5, 1.647, 5.713], [6.97, 1.339, 9.482], [8.994, 1.885, 2.118], [8.632, 10.395, 0.895], [3.543, 3.144, 4.777], [8.03, 5.448, 2.478], [3.796, 0.474, 4.197], [1.984, 7.398, 0.814], [5.996, 0.852, 0.806], [2.953, 1.078, 6.718], [2.77, 5.516, 3.79], [10.22, 8.966, 9.901], [9.265, 7.32, 7.539], [4.248, 10.671, 9.125], [8.127, 8.181, 2.323], [2.908, 2.197, 10.261], [4.462, 9.128, 6.238], [9.704, 9.982, 6.984], [0.284, 1.175, 5.842], [2.476, 4.725, 0.889], [0.188, 5.64, 2.827], [8.841, 4.864, 9.299], [4.92, 2.495, 8.319], [7.261, 8.754, 5.592], [4.741, 7.976, 0.137], [1.195, 3.488, 5.3], [1.443, 2.445, 2.776], [7.422, 8.951, 9.457]], "Sn": [[8.418, 5.114, 0.463], [3.656, 6.276, 0.298], [8.18, 5.585, 7.498], [10.743, 9.983, 5.231], [7.984, 1.481, 0.405], [0.709, 5.718, 0.817], [4.87, 4.481, 7.991], [2.057, 1.597, 4.69], [5.907, 7.207, 5.772], [2.873, 9.98, 7.637], [8.083, 8.952, 7.47], [10.249, 3.046, 6.097], [6.945, 1.953, 7.608], [8.65, 8.482, 0.277], [2.369, 2.149, 8.351], [4.874, 0.634, 2.456], [2.718, 4.803, 5.649]], "Zn": [[9.439, 6.841, 2.937], [0.955, 5.098, 7.982], [2.143, 1.491, 1.108], [7.717, 9.392, 3.716], [4.807, 1.671, 10.205], [10.393, 3.277, 2.652], [5.77, 3.757, 1.785], [1.278, 6.929, 3.81], [10.053, 3.322, 9.559], [0.058, 10.737, 10.259], [10.576, 6.89, 6.16], [6.12, 10.355, 9.259], [10.032, 0.189, 2.287], [7.774, 4.532, 4.185], [5.839, 10.504, 5.636], [1.917, 9.544, 2.166], [5.294, 2.7, 4.762], [6.005, 7.332, 9.605], [4.009, 6.835, 3.168], [0.898, 7.872, 9.564], [3.567, 9.442, 10.552], [3.107, 9.432, 4.788], [6.588, 6.852, 2.148], [2.871, 3.859, 2.633], [10.237, 0.765, 7.938], [7.919, 1.612, 3.855]]}}, "structure_relaxed_by_dft": {"cubic_cell_side_angstrom": 10.794, "positions_angstrom": {"O": [[1.277, 0.338, 8.638], [6.564, 7.082, 7.717], [10.441, 7.93, 4.507], [6.767, 10.576, 7.402], [8.91, 2.179, 7.335], [0.561, 3.082, 8.082], [7.28, 6.78, 0.13], [6.773, 4.068, 7.541], [2.584, 8.533, 9.019], [6.549, 3.167, 3.444], [0.785, 10.704, 1.199], [1.544, 6.208, 6.387], [1.618, 9.242, 6.183], [5.618, 7.494, 3.812], [7.194, 3.472, 0.46], [10.232, 4.075, 0.676], [9.204, 10.623, 4.037], [1.003, 5.94, 9.607], [4.964, 5.658, 1.749], [2.89, 4.048, 7.609], [9.216, 3.197, 4.373], [7.436, 5.866, 5.528], [2.651, 8.162, 3.374], [9.902, 4.951, 6.669], [3.425, 10.522, 1.36], [9.699, 1.476, 9.97], [4.223, 2.505, 1.946], [4.563, 5.618, 6.249], [6.417, 0.039, 3.593], [9.772, 6.787, 0.736], [4.733, 5.64, 9.525], [1.303, 10.568, 3.857], [6.523, 1.66, 5.685], [7.004, 1.338, 9.45], [8.993, 1.897, 2.109], [8.617, 10.372, 0.9], [3.535, 3.121, 4.77], [8.019, 5.441, 2.467], [3.829, 0.477, 4.197], [1.961, 7.432, 0.817], [5.981, 0.817, 0.773], [2.948, 1.045, 6.689], [2.77, 5.47, 3.768], [10.169, 8.942, 9.835], [9.231, 7.32, 7.534], [4.205, 10.658, 9.087], [8.101, 8.174, 2.309], [2.844, 2.192, 10.252], [4.453, 9.048, 6.202], [9.661, 9.983, 6.971], [0.292, 1.172, 5.83], [2.483, 4.75, 0.895], [0.181, 5.587, 2.832], [8.817, 4.853, 9.269], [4.899, 2.492, 8.344], [7.247, 8.745, 5.579], [4.742, 7.978, 0.145], [1.191, 3.483, 5.273], [1.445, 2.418, 2.771], [7.392, 8.965, 9.451]], "Sn": [[8.4, 5.106, 0.457], [3.645, 6.295, 0.293], [8.151, 5.584, 7.475], [10.721, 9.963, 5.231], [7.982, 1.478, 0.402], [0.709, 5.719, 0.824], [4.847, 4.478, 7.969], [2.062, 1.581, 4.683], [5.857, 7.228, 5.762], [2.861, 9.914, 7.615], [8.043, 8.953, 7.466], [10.229, 3.043, 6.087], [6.924, 1.949, 7.59], [8.625, 8.465, 0.27], [2.37, 2.112, 8.326], [4.875, 0.627, 2.44], [2.716, 4.783, 5.63]], "Zn": [[9.418, 6.838, 2.958], [0.96, 5.093, 7.959], [2.117, 1.436, 1.124], [7.713, 9.366, 3.722], [4.762, 1.721, 10.244], [10.376, 3.331, 2.671], [5.758, 3.781, 1.775], [1.272, 6.867, 3.858], [10.058, 3.319, 9.542], [0.085, 10.688, 10.233], [10.544, 6.897, 6.166], [6.08, 10.37, 9.274], [10.013, 0.19, 2.286], [7.741, 4.532, 4.18], [5.815, 10.49, 5.597], [1.915, 9.408, 2.108], [5.285, 2.681, 4.748], [5.982, 7.336, 9.572], [4.011, 6.786, 3.17], [0.884, 7.86, 9.533], [3.549, 9.438, 10.518], [3.077, 9.414, 4.752], [6.573, 6.859, 2.142], [2.877, 3.827, 2.612], [10.197, 0.779, 7.945], [7.909, 1.616, 3.851]]}}, "run_times": ["melt and quench on the learned potential PET-MAD-S 1.6 (with VASP's single points, to correct its pressure), 6 runs (101 to 103 atoms): 2,135 to 4,662 s each on 16 vCPUs (AMD EPYC, Intel Xeon).", "r²SCAN+rVV10 relaxation in VASP, 6 runs (101 to 103 atoms): 656 to 1,778 s each on 16 vCPUs (AMD EPYC, Intel Xeon).", "r²SCAN response to a field in VASP, 4 runs (101 to 103 atoms): 1,670 to 4,179 s each on 16 vCPUs (AMD EPYC, Intel Xeon).", "r²SCAN+rVV10 force constants in VASP, 4 runs (101 to 103 atoms): 1,428 to 2,109 s each on 16 vCPUs (AMD EPYC, Intel Xeon).", "r²SCAN+rVV10 elastic constants in VASP, 6 runs (101 to 103 atoms): 2,288 to 6,861 s each on 16 vCPUs (AMD EPYC, Intel Xeon).", "HSE06 levels in VASP, 4 runs (101 to 103 atoms): 302 to 481 s each on 16 vCPUs (AMD EPYC, Intel Xeon).", "r²SCAN optical spectrum in VASP, 4 runs (101 to 103 atoms): 1,475 to 1,653 s each on 16 vCPUs (AMD EPYC, Intel Xeon)."]}